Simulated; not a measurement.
{"formula": "K2MgNpSe4", "space_group": "P2/m", "property": "refractive index and optical absorption", "method": {"name": "r²SCAN+rVV10 by independent particles, moved to HSE06's gap, without excitons, local fields, phonons or spin–orbit coupling", "program": "dft", "known_error": "We have no test on magnets, and in our tests on 54 other crystals with direct gaps over 1.2 eV, it missed the refractive index measured below the gap by 3% on average."}, "notes": ["In a magnet one shift for all transitions is crude, and those within an ion's own shell, which colour many such crystals, are missing. With Np, spin–orbit coupling could lower the edge by anything from almost nothing to about 1.2 eV, and no value from this spectrum is corrected for that. If p, d or f levels of Np form a band edge, spin–orbit coupling mixes them, which can brighten a weak or forbidden transition, though not one that parity forbids. r²SCAN+rVV10 misplaces the f levels of Np, so the transitions from or to them are unreliable.", "Spin–orbit coupling, which is left out, splits a partly filled f shell, and may change the gap and this spectrum markedly.", "The onsets share the error of HSE06's gap. We have no test on such magnets, and in our tests on four magnetic dioxides of actinides HSE06 missed the measured gap by 0.3 eV on average.", "The remaining notes are on the crystal's structure and ground state.", "A partly filled 5f shell has several states in r²SCAN, and a calculation can end in one that is up to 0.1 eV per atom above the lowest, with another gap and another ranking of the magnetic orders.", "The ground state's moments on neptunium are the spins alone, without the orbital moments that spin–orbit coupling brings. The real moments on neptunium, and their order, may be quite different, or they may vanish.", "r²SCAN puts the filled 5f levels of neptunium too high and the empty ones too low, so the real gap may be much wider than r²SCAN's.", "r²SCAN+rVV10 can choose the wrong magnetic order, or give one to a crystal that really has none."], "values": {"refractive_index_at_long_wavelengths": 2.28, "electronic_permittivity": 5.18, "refractive_index_at_589_nm": 2.45, "refractive_index_at_589_nm_by_polarisation": {"at 31° from c": 2.28, "along b": 2.5, "at 13° from a": 2.55}, "birefringence_at_long_wavelengths": 0.186, "birefringence_at_589_nm": 0.268, "abbe_number": null, "onset_of_direct_absorption_at_1_per_μm_eV": 2.54, "onset_above_band_gap_eV": 0.37, "onset_of_direct_absorption_at_10_per_μm_eV": 2.97, "direct_absorption_at_589_nm_per_μm": 0, "efficiency_of_an_ideal_solar_cell_0.5_μm_thick_by_direct_absorption_percent": 10.8}, "structure": {"cell": {"a": 7.03, "b": 4.167, "c": 7.911, "beta": 107.71}, "sites": [["K", "1a", 0, 0, 0], ["K", "1e", 0.5, 0.5, 0], ["Mg", "1f", 0, 0.5, 0.5], ["Np", "1g", 0.5, 0, 0.5], ["Se", "2m", 0.2316, 0, 0.6979], ["Se", "2n", 0.2615, 0.5, 0.2932]], "relaxed_in": "r²SCAN+rVV10", "starting_structure": "a calculated one from the Alexandria database"}, "ground_state": {"method": "r²SCAN+rVV10", "program": "dft", "energy_above_hull_meV_per_atom": 13, "magnetic_order": "antiferromagnetic"}, "notes_on_the_results": {"notes": ["Every transition is moved up by 1.03 eV, which makes the least direct gap 2.38 eV, as in HSE06. The band gap in HSE06 is 2.16 eV, and without phonons nothing is absorbed between the two.", "The transition across r²SCAN+rVV10's least direct gap is forbidden or nearly so: its Kane energy 2|p|²/m is under 0.01 eV. The first transition at that point whose mean Kane energy is 1 eV or more lies 1.98 eV higher.", "The polarisations' onsets lie close together: their spread, from where one reaches 1 per μm to where all do, is 0.05 eV.", "Up to 9 eV, the mean ε₂, smoothed by 0.1 eV, has a peak of 5.6 at 5.3 eV.", "The mean index rises by 0.2920 from 656 to 486 nm, for an Abbe number of 5.0, which doesn't count, since the crystal absorbs at or near those wavelengths.", "Sunlight (AM1.5G) offers 11.2 mA/cm² above the band gap of 2.16 eV, of which a film 500 nm thick on a mirror, with no reflection at its front, absorbs 6.3 by direct transitions. With only the radiative loss of a perfect absorber with that gap, a film's efficiency would be 10.8%."]}, "run_times": {"this_property": ["HSE06 single point with band energies, 2 runs (16 atoms, 18 k-points, bands at 10 k-points, spin-polarised): 12 to 13 min each on 16 vCPUs (Intel Xeon).", "PBEsol+U single point, 2 runs (16 atoms, 6 k-points, spin-polarised): 30 to 37 s each on 4 vCPUs (Intel Xeon).", "PBEsol+U search for the lowest filling of the orbitals (16 atoms, 6 k-points, spin-polarised, light settings): 5.2 min on 4 vCPUs (Intel Xeon).", "r²SCAN+rVV10 single point with independent-particle optics, 2 runs (16 atoms, 96 k-points, spin-polarised): 3.4 min (1 k-point for the optics, 49 empty bands) and 21 min (103 empty bands, k·p interpolation between the k-points) on 16 vCPUs (Intel Xeon).", "Together these used 14 vCPU-hours."]}}